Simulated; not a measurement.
{"reaction": "Ba(NEtMe)2 → BaH(NEtMe) + MeN=CHMe", "what": "β-Hydride elimination from NEtMe in bis(ethylmethylamido)barium, in the gas", "ligands": {"NEtMe": "ethylmethylamido"}, "about": "Each species is calculated as one uncharged molecule in vacuum, in its lowest form found, whatever its form in a real solid, liquid or vapour. Molecules are chosen to fill series, and some have never been made.", "series": ["β-Hydride elimination from NEtMe in M(NEtMe)2, in the gas", "β-Hydride elimination from X in BaX2, in the gas"], "method": {"program": "The DFT code, in Gaussian basis sets, with all electrons and scalar relativity (X2C).", "structures": "Shapes, conformers and spins were searched with the learned potential OrbMol-v2. The lowest few of each spin were then relaxed in PBE0-D3(BJ), which also gave the harmonic vibrations. That used x2c-TZVPPall on C and H, and the energies' basis on other atoms.", "energies": "Single points on those structures, each with a search for lower electronic states, in x2c-TZVPPall (quadruple zeta from K on) with added diffuse functions, and with no counterpoise correction. Open shells are unrestricted, and so is a singlet where that lowers it. Each species has the spin that is lowest in ωB97M-V, which is the main method. ωB97M(2) is a double hybrid.", "CCSD(T)": "On restricted Hartree–Fock orbitals, in x2c-TZVPPall, plus MP2's change on going to x2c-QZVPPall with added diffuse functions. Hf to Hg instead have cc-pwCVTZ-PP and cc-pwCVQZ-PP, with core potentials. The valence is correlated, with any shells just under it, and the rest is frozen. It isn't extrapolated to a complete basis.", "thermal_terms": "An ideal gas at 1 bar, of rigid rotors with PBE0-D3(BJ)'s unscaled harmonic vibrations. The entropy of modes under about 100 cm⁻¹ is damped by Grimme's formula. Only one conformer counts, so entropies and free energies of floppy molecules are rough. All the methods share these terms, and the spin–orbit shift.", "charges_and_bond_orders": "Intrinsic charges and spin populations come from the DFT code's own form of intrinsic atomic orbitals, and bond orders are Wiberg–Mayer indices in similar orbitals.", "spin_orbit_coupling": "Its shift is that of self-consistent two-component PBE0, in a triple-zeta basis with spin–orbit core potentials on heavy atoms. A light degenerate radical has its first-order lowering instead, and a free F, Cl or Br atom has its hydride's shift plus that lowering (an atom's from the DFT code's built-in PBE atom)."}, "check_against_measurements": "This kind of step is unchecked, as the check had no such case. On 16 measured enthalpies of reductive elimination (of H2, CH4, SiH4 or a halogen, mostly from groups 13 and 14), ωB97M-V is off by a mean of 11 kJ/mol (3.7%), and passes the marks that were set beforehand.", "check_of_the_search": "Of 139 random reactions that were searched again, with 2.5 times the effort and other random starts, 0 of 263 species and 2 of 32 saddles came out over 4 kJ/mol lower. The largest fall in a barrier was 41 kJ/mol (13%). The reaction enthalpies moved by a mean of 0.1 kJ/mol (0.04%). That leaves out 1 whose repeat hadn't ended.", "products_less_reactants": {"enthalpy_at_298_K_kJ_per_mol": {"ωB97M-V": 150.4, "PBE0-D3(BJ)": 160.6, "r²SCAN-D4": 155.8, "ωB97M(2)": 155.7, "CCSD(T)": 153.9}, "agreement": "The 5 values agree on its sign. They span 10 kJ/mol, or 7% of ωB97M-V's.", "its_parts_kJ_per_mol": {"ωB97M-V electronic energy": 169.8, "spin–orbit shift": 0.1, "PBE0-D3(BJ) zero-point energy": -20.4, "heating to 298 K": 0.8}, "PBE0-D3(BJ)_entropy_at_298_K_J_per_mol_K": 176, "ωB97M-V_Gibbs_energy_at_1_bar_kJ_per_mol": {"298 K": 98, "500 K": 59, "700 K": 20}, "D3(BJ)_dispersion's_part_of_PBE0's_value_kJ_per_mol": 12.5}, "barrier": {"path": "One step, in the reactant's spin, in which a hydrogen moves from the ligand's β carbon to the centre, through a four-membered ring. No other mechanism was searched, and one may be faster.", "search": "It's the lowest found in 32 tries with the learned potential OrbMol-v2, refined in PBE0-D3(BJ). It was followed downhill to both sides in PBE0-D3(BJ) too.", "check_against_measurements": "This reaction counts as unchecked, as the check had too few cases like it. A check on 9 measured activation energies (of β-hydride elimination from alkyls of B, Al and Ga, and of the decay of SiH4, Si2H6 and GeH4) missed its marks, as only 5 gave a saddle in PBE0. With ωB97M-V added for such saddles, 9 of the same cases give one, and ωB97M-V is off by a mean of 10 kJ/mol (6.3%), and most on Si2H6, whose saddle lies under its products. Its changes between like molecules are 83% off, and too few are clear for a verdict.", "notes": ["In enthalpy the saddle lies below the separate products, so parting those takes more than this barrier."], "from_the_separate_reactants_to_the_saddle_without_tunnelling": {"enthalpy_at_298_K_kJ_per_mol": {"ωB97M-V": 84.8, "PBE0-D3(BJ)": 97.6, "r²SCAN-D4": 89.5, "ωB97M(2)": 91.2, "CCSD(T)": 89.3}, "agreement": "The 5 values agree on its sign. They span 13 kJ/mol, or 15% of ωB97M-V's.", "its_parts_kJ_per_mol": {"ωB97M-V electronic energy": 101.9, "spin–orbit shift": 0.1, "PBE0-D3(BJ) zero-point energy": -17.6, "heating to 298 K": 0.4}, "PBE0-D3(BJ)_entropy_at_298_K_J_per_mol_K": 3, "ωB97M-V_Gibbs_energy_at_1_bar_kJ_per_mol": {"298 K": 84, "500 K": 83, "700 K": 82}, "D3(BJ)_dispersion's_part_of_PBE0's_value_kJ_per_mol": -3.3}, "saddle_in_PBE0-D3(BJ)": {"imaginary_wavenumber_cm⁻¹": 116, "breaking": [{"bond": "C–H", "length_Å": 2.61, "order": 0.07}, {"bond": "Ba–N", "length_Å": 2.757, "order": 0.11}], "forming": [{"bond": "Ba–H", "length_Å": 2.344, "order": 0.43}], "moving_hydrogen's_intrinsic_charge_e": -0.74, "centre's_intrinsic_charge_e": 1.76, "atoms_Å": "Ba 0.000 0.000 0.000; C -3.438 0.202 -0.294; C -2.716 0.932 -1.368; N -1.786 1.770 -1.131; C -1.223 2.465 -2.264; H -2.904 0.225 0.659; H -4.416 0.673 -0.149; H -3.606 -0.832 -0.591; H -3.086 0.790 -2.389; H -1.115 -1.095 -1.747; H -1.223 3.540 -2.074; H -1.755 2.265 -3.200; H -0.176 2.168 -2.413; C -1.434 -2.868 1.693; C -1.570 -1.697 2.649; N -0.878 -0.545 2.161; C -0.961 0.552 3.076; H -1.813 -2.616 0.696; H -1.987 -3.741 2.044; H -0.385 -3.162 1.591; H -2.649 -1.489 2.805; H -1.197 -2.006 3.644; H -0.480 0.352 4.052; H -0.461 1.447 2.669; H -1.999 0.861 3.304"}}, "rates": {"method": "Transition-state theory for this one path, with no tunnelling or recrossing. It's capped where the step or its reverse would outrun the collisions of hard spheres 5 Å across. It's the forward rate alone, in the high-pressure limit, so a small molecule at a reactor's pressure can be far slower, and a surface far faster. The rates aren't checked against measurements, and an error of 10 kJ/mol changes one 8-fold at 300 °C. The methods share their entropies, whose error can be tenfold too, and isn't in the spread.", "200 °C": {"log10_of_the_rate_per_s": {"ωB97M-V": 2.7, "PBE0-D3(BJ)": 1.5, "r²SCAN-D4": 2.1, "ωB97M(2)": 2.1, "CCSD(T)": 2.3}, "spread_across_methods_in_powers_of_ten": 1.1, "in_ωB97M-V": {"set_by": "the products' parting", "ΔH_kJ_per_mol": 150, "log10_of_the_prefactor_of_exp(−ΔH/RT)_per_s": 19.2}}, "300 °C": {"log10_of_the_rate_per_s": {"ωB97M-V": 5.5, "PBE0-D3(BJ)": 4.4, "r²SCAN-D4": 5.1, "ωB97M(2)": 4.9, "CCSD(T)": 5.1}, "spread_across_methods_in_powers_of_ten": 1.2, "in_ωB97M-V": {"set_by": "the saddle", "ΔH_kJ_per_mol": 86, "log10_of_the_prefactor_of_exp(−ΔH/RT)_per_s": 13.3}}, "400 °C": {"log10_of_the_rate_per_s": {"ωB97M-V": 6.8, "PBE0-D3(BJ)": 5.8, "r²SCAN-D4": 6.4, "ωB97M(2)": 6.3, "CCSD(T)": 6.4}, "spread_across_methods_in_powers_of_ten": 1.0, "in_ωB97M-V": {"set_by": "the saddle", "ΔH_kJ_per_mol": 86, "log10_of_the_prefactor_of_exp(−ΔH/RT)_per_s": 13.4}}}, "species": [{"species": "Ba(NEtMe)2", "name": "bis(ethylmethylamido)barium", "formula": "C6H16BaN2", "spin": "singlet", "starts_relaxed": {"by the learned potential": 32, "by DFT, until clearly higher": 3}, "in_PBE0-D3(BJ)": {"bonds_to_the_centre": [{"ligand": "NEtMe", "count": 2, "distances_Å": {"Ba–N": 2.411}, "bond_order": 0.36, "relaxed_force_constant_N_per_m": 130, "ligand's_intrinsic_charge_e": -0.95}], "angles_degrees": {"N–Ba–N": [115]}, "centre's_charge_e": {"intrinsic": 1.91, "Bader": 1.5}, "dipole_moment_D": 5.49, "highest_filled_level_eV": -4.54, "orbital_gap_eV": 3.41, "zero_point_energy_kJ_per_mol": 565.1, "entropy_at_298_K_J_per_mol_K": 501, "strongest_harmonic_infrared_bands_[cm⁻¹,km/mol]": [[1046, 124], [1240, 215], [2880, 565], [2905, 535], [2920, 137]], "atoms_Å": "Ba 0.000 0.000 0.000; C 1.481 2.168 2.294; C 0.673 1.224 3.168; N -0.025 0.241 2.398; C -0.774 -0.633 3.255; H 0.835 2.712 1.595; H 2.240 1.623 1.719; H 2.009 2.915 2.889; H -0.020 1.832 3.783; H 1.362 0.758 3.901; H -0.141 -1.190 3.970; H -1.525 -0.099 3.866; H -1.324 -1.383 2.673; C -0.992 -1.235 -3.111; C -1.242 -2.400 -2.168; N -0.884 -2.088 -0.818; C -1.135 -3.209 0.041; H 0.068 -0.954 -3.122; H -1.267 -1.482 -4.138; H -1.585 -0.358 -2.823; H -2.308 -2.690 -2.254; H -0.681 -3.276 -2.549; H -0.851 -2.985 1.077; H -2.199 -3.512 0.063; H -0.568 -4.112 -0.251"}}, {"species": "BaH(NEtMe)", "name": "(ethylmethylamido)hydridobarium", "formula": "C3H9BaN", "spin": "singlet", "starts_relaxed": {"by the learned potential": 32, "by DFT, until clearly higher": 3}, "in_PBE0-D3(BJ)": {"bonds_to_the_centre": [{"ligand": "H", "count": 1, "distances_Å": {"Ba–H": 2.288}, "bond_order": 0.55, "relaxed_force_constant_N_per_m": 70, "ligand's_intrinsic_charge_e": -0.77}, {"ligand": "NEtMe", "count": 1, "distances_Å": {"Ba–N": 2.358}, "bond_order": 0.39, "relaxed_force_constant_N_per_m": 153, "ligand's_intrinsic_charge_e": -0.97}], "angles_degrees": {"H–Ba–N": [112]}, "centre's_charge_e": {"intrinsic": 1.74, "Bader": 1.46}, "dipole_moment_D": 6.25, "highest_filled_level_eV": -4.94, "orbital_gap_eV": 3.7, "zero_point_energy_kJ_per_mol": 291.9, "entropy_at_298_K_J_per_mol_K": 382, "strongest_harmonic_infrared_bands_[cm⁻¹,km/mol]": [[102, 198], [308, 302], [1105, 752], [2901, 226], [2914, 194]], "atoms_Å": "Ba 0.000 0.000 0.000; H 2.231 -0.242 -0.447; C -2.998 -0.470 2.233; C -1.776 -1.079 2.892; N -0.608 -0.926 2.082; C 0.557 -1.498 2.700; H -3.201 -0.948 1.269; H -3.890 -0.586 2.851; H -2.855 0.602 2.061; H -1.642 -0.614 3.888; H -1.984 -2.145 3.104; H 1.448 -1.369 2.061; H 0.806 -1.036 3.671; H 0.465 -2.582 2.883"}}, {"species": "MeN=CHMe", "name": "N-methylethanimine", "formula": "C3H7N", "smiles": "CC=NC", "spin": "singlet"}], "run_times": ["search over shapes, conformers and spins, with the learned potential OrbMol-v2, 3 runs (11 to 25 atoms): 27 to 164 s each on 4 vCPUs (AMD EPYC).", "PBE0-D3(BJ) relaxations and vibrations, in the DFT code (25 atoms): 494 s on 16 vCPUs (AMD EPYC).", "single points in four functionals, with PBE0's charges and bond orders, in the DFT code, 2 runs (25 atoms): 135 to 141 s each on 16 vCPUs (AMD EPYC).", "PBE0-D3(BJ) relaxations and vibrations, in the DFT code (14 atoms): 160 s on 8 vCPUs (AMD EPYC).", "single points in four functionals, with PBE0's charges and bond orders, in the DFT code (14 atoms): 209 s on 8 vCPUs (AMD EPYC).", "PBE0-D3(BJ) relaxations and vibrations, in the DFT code (11 atoms): 15 s on 4 vCPUs (AMD EPYC).", "single points in four functionals, with PBE0's charges and bond orders, in the DFT code (11 atoms): 34 s on 4 vCPUs (AMD EPYC).", "PBE0 single points without and with spin–orbit coupling, in the DFT code, 2 runs (25 atoms): 20 to 21 s each on 8 vCPUs (AMD EPYC).", "CCSD(T) in a triple-zeta basis, and MP2 in a quadruple-zeta one, in the DFT code, 2 runs (25 atoms): 32 to 36 s each on one H200.", "PBE0 single points without and with spin–orbit coupling, in the DFT code, 2 runs (11 to 14 atoms): 4 to 14 s each on 4 vCPUs (AMD EPYC).", "CCSD(T) in a triple-zeta basis, and MP2 in a quadruple-zeta one, in the DFT code (14 atoms): 130 s on 16 vCPUs (AMD EPYC).", "CCSD(T) in a triple-zeta basis, and MP2 in a quadruple-zeta one, in the DFT code (11 atoms): 12 s on 8 vCPUs (AMD EPYC).", "search for the saddle point, with the learned potential OrbMol-v2 (25 atoms): 631 s on 4 vCPUs (AMD EPYC).", "PBE0-D3(BJ) saddle search and vibrations, in the DFT code (25 atoms): 809 s on 16 vCPUs (AMD EPYC)."]}